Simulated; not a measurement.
{"formula": "CuGa5Te8", "space_group": "P-42m", "property": "phonon spectrum", "method": {"name": "harmonic phonons by finite displacements in r²SCAN+rVV10", "program": "The DFT code for the forces and phonopy 4.13 for the interpolation, with our own scripts for the force constants and sums", "known_error": "In our tests of r²SCAN on insulators without moments, the highest optical frequency at Γ, without any longitudinal shift, was typically 1.3% from the measured one (91 crystals) and the entropy at 298 K 1.2% (62), with nine in ten within about 6 and 4%, but one soft polar mode was 30% too low."}, "notes": ["The force constants are from frozen waves at 6 distinct wavevectors, on a superlattice that is at least 11 Å across.", "The LO–TO splitting is from Born charges and ε∞ found by perturbation theory with r²SCAN.", "The sums over the modes are given whether or not the crystal survives to each temperature, and leave out anharmonicity and thermal expansion.", "An instability between the calculated wavevectors could be missed, as could a weak one to a uniform strain.", "The Debye temperature is that of a Debye spectrum with the same mean frequency, and can lie far from the usual one, which rests on the sound waves.", "The dispersion's lines are in the reciprocal axes of the conventional cell, and run from Γ up to the wave that doubles the primitive cell. A point with * is interpolated, which is least sure for the lowest branches, and can make a real mode imaginary. At ζ = 0 the longitudinal modes have their shift for that direction.", "The values leave out spin–orbit coupling.", "The remaining notes are on the crystal's structure and ground state.", "r²SCAN+rVV10 puts Cu's and Ag's filled d levels too high, so such a compound's gap is typically 0.6 to 1.1 eV too narrow, and can close.", "With spin–orbit coupling a gap in r²SCAN+rVV10 is usually too narrow, so it needn't be nearer the real one than the gap without."], "caution": "The crystal's structure or ground state is in some doubt; see the notes after the results.", "structure": {"cell": {"a": 5.9, "c": 11.951}, "sites": [["Cu", "1a", 0, 0, 0], ["Ga", "1b", 0.5, 0.5, 0.5], ["Ga", "4m", 0, 0.5, 0.2437], ["Te", "4n", 0.2311, 0.2311, 0.3838], ["Te", "4n", 0.261, 0.261, 0.8867]], "relaxed_in": "r²SCAN+rVV10", "starting_structure": "a calculated one from the Materials Project"}, "values": {"has_imaginary_modes": false, "highest_frequency_cm-1": 240, "optical_frequencies_at_gamma_cm-1": [46, 46, 48, 48, 57, 58, 58, 70, 70, 73, 73, 76, 82, 82, 94, 108, 113, 131, 133, 143, 144, 158, 164, 164, 168, 168, 178, 178, 190, 197, 203, 204, 204, 206, 206, 218, 218, 230, 239], "frequencies_at_zone_boundary_cm-1": {"Z": [28, 28, 30, 30, 41, 44, 52, 52, 60, 60, 67, 67, 75, 75, 76, 80, 80, 90, 113, 117, 134, 135, 139, 140, 158, 164, 164, 168, 168, 178, 178, 195, 200, 201, 205, 205, 209, 209, 214, 214, 238, 240], "M": [34, 34, 37, 39, 39, 42, 50, 51, 54, 55, 55, 55, 71, 71, 83, 85, 90, 103, 125, 125, 135, 137, 141, 141, 158, 167, 167, 168, 169, 174, 184, 190, 203, 203, 206, 207, 212, 216, 217, 217, 223, 223], "A": [37, 37, 42, 44, 44, 46, 46, 49, 60, 60, 61, 61, 61, 62, 72, 76, 95, 111, 130, 130, 131, 135, 136, 136, 158, 167, 167, 168, 169, 174, 185, 190, 203, 203, 205, 207, 210, 216, 217, 217, 222, 222], "R": [42, 43, 53, 54, 57, 58, 63, 64, 68, 69, 69, 72, 75, 79, 81, 82, 86, 95, 109, 114, 117, 117, 130, 133, 153, 170, 170, 170, 171, 183, 183, 186, 201, 203, 203, 206, 207, 210, 212, 218, 219, 220], "X": [46, 46, 48, 49, 51, 51, 57, 62, 69, 71, 74, 76, 79, 80, 80, 84, 87, 91, 110, 114, 119, 120, 127, 131, 153, 168, 170, 171, 171, 182, 183, 186, 201, 203, 205, 206, 209, 210, 211, 213, 219, 225]}, "dispersion_cm-1": {"(ζ, 0, 0)": {"ζ = 0": [0, 0, 0, 46, 46, 48, 48, 57, 58, 58, 70, 70, 73, 73, 76, 82, 82, 94, 108, 113, 131, 133, 143, 144, 158, 164, 167, 168, 171, 178, 179, 190, 197, 203, 204, 205, 206, 215, 218, 224, 230, 239], "ζ = 1/4*": [28, 31, 42, 46, 50, 54, 59, 61, 64, 66, 68, 70, 73, 74, 77, 81, 83, 93, 109, 114, 127, 127, 134, 139, 155, 165, 169, 169, 175, 176, 184, 186, 196, 200, 207, 207, 209, 214, 216, 221, 224, 227], "ζ = 1/2": [46, 46, 48, 49, 51, 51, 57, 62, 69, 71, 74, 76, 79, 80, 80, 84, 87, 91, 110, 114, 119, 120, 127, 131, 153, 168, 170, 171, 171, 182, 183, 186, 201, 203, 205, 206, 209, 210, 211, 213, 219, 225]}, "(ζ, ζ, 0)": {"ζ = 0": [0, 0, 0, 46, 46, 48, 48, 57, 58, 58, 70, 70, 73, 73, 76, 82, 82, 94, 108, 113, 131, 133, 143, 144, 158, 164, 167, 168, 171, 178, 179, 190, 197, 203, 204, 205, 206, 215, 218, 224, 230, 239], "ζ = 1/4*": [28, 43, 43, 47, 48, 54, 57, 60, 61, 63, 64, 68, 72, 75, 76, 81, 86, 97, 114, 121, 127, 128, 131, 137, 156, 166, 168, 170, 176, 178, 182, 188, 200, 201, 207, 208, 210, 213, 216, 217, 222, 223], "ζ = 1/2": [34, 34, 37, 39, 39, 42, 50, 51, 54, 55, 55, 55, 71, 71, 83, 85, 90, 103, 125, 125, 135, 137, 141, 141, 158, 167, 167, 168, 169, 174, 184, 190, 203, 203, 206, 207, 212, 216, 217, 217, 223, 223]}, "(0, 0, ζ)": {"ζ = 0": [0, 0, 0, 46, 46, 48, 48, 57, 58, 58, 70, 70, 73, 73, 76, 82, 82, 95, 108, 113, 131, 133, 143, 144, 158, 164, 164, 168, 168, 178, 178, 195, 197, 203, 204, 204, 206, 206, 218, 218, 239, 239], "ζ = 1/4*": [15, 15, 22, 39, 39, 51, 51, 59, 59, 60, 60, 73, 74, 74, 74, 81, 81, 93, 111, 116, 132, 133, 142, 142, 158, 164, 164, 168, 168, 178, 178, 195, 198, 203, 205, 205, 207, 207, 217, 217, 238, 239], "ζ = 1/2": [28, 28, 30, 30, 41, 44, 52, 52, 60, 60, 67, 67, 75, 75, 76, 80, 80, 90, 113, 117, 134, 135, 139, 140, 158, 164, 164, 168, 168, 178, 178, 195, 200, 201, 205, 205, 209, 209, 214, 214, 238, 240]}}, "density_of_states": {"bin_width_cm-1": 20, "percent_of_modes": [0, 4, 15, 16, 7, 4, 10, 3, 12, 7, 18, 4]}, "mean_frequency_cm-1": 128, "mean_frequency_by_element_cm-1": {"Cu": 128, "Ga": 159, "Te": 109}, "debye_temperature_of_the_mean_frequency_K": 246, "widest_gap_cm-1": 9, "branch_groups": [{"branches": 24, "range_cm-1": [0, 144], "kinetic_energy_percent": {"Te": 76, "Ga": 20}}, {"branches": 18, "range_cm-1": [153, 240], "kinetic_energy_percent": {"Ga": 57, "Te": 32, "Cu": 10}}], "zero_point_energy_meV_per_atom": 23.8, "vibrational_free_energy_meV_per_atom": {"50 K": 23, "100 K": 16, "200 K": -10, "298 K": -47, "600 K": -206, "1000 K": -476}, "vibrational_entropy_J_per_K_mol_atoms": {"50 K": 7.0, "100 K": 17.3, "200 K": 31.9, "298 K": 41.2, "600 K": 58.3, "1000 K": 71.0}, "isochoric_heat_capacity_J_per_K_mol_atoms": {"50 K": 10.8, "100 K": 18.5, "200 K": 22.9, "298 K": 24.0, "600 K": 24.7, "1000 K": 24.9}, "isochoric_specific_heat_at_298_K_J_per_g_K": 0.234, "mean_on_site_force_constant_N_per_m": {"Cu": 71, "Ga": 122, "Te": 112}, "rms_displacement_along_one_axis_at_298_K_Å": {"Cu": 0.134, "Ga": 0.113, "Te": 0.109}, "rms_displacement_along_one_axis_at_0_K_Å": {"Cu": 0.053, "Ga": 0.046, "Te": 0.04}, "rms_displacement_by_axis_at_298_K_Å": {"Cu": {"c": 0.128, "perpendicular to c": 0.137}, "Ga": {"c": 0.114, "perpendicular to c": 0.112}, "Te": {"c": 0.106, "perpendicular to c": 0.11}}}, "ground_state": {"method": "r²SCAN+rVV10", "program": "dft", "energy_above_hull_meV_per_atom": 7, "magnetic_order": "none"}, "notes_on_the_results": {"notes": ["The optical frequencies at Γ are without the shift of the longitudinal modes, which takes none above the highest.", "The zone's boundary is listed only where a wave doubles the cell. The softest mode there has 70% of its kinetic energy on Te and 28% on Ga, and moves the atoms mostly perpendicular to c. Ga moves furthest.", "The remaining notes are on the crystal's structure and ground state.", "The crystal lies 7 meV per atom above another structure of this formula, one built by analogy with a form of CuIn₅Te₈, in space group C2."]}, "run_times": {"this_property": ["r²SCAN+rVV10 single point (14 atoms, 128 k-points): 67 s on 4 vCPUs (Intel Xeon).", "r²SCAN+rVV10 single point, 57 runs: from 16 s (14 atoms, 128 k-points) to 2.8 min (28 atoms, 64 k-points) on 16 vCPUs, summing to 66 min.", "r²SCAN DFPT permittivity and Born charges with their ground state (14 atoms, 100 k-points, further k-points of its own for the field's response): 4.0 min on 16 vCPUs (Intel Xeon).", "phonopy, phonon spectrum and thermal properties from given force constants (14 atoms): 3 s on 4 vCPUs (Intel Xeon).", "phonopy, phonon density of states from given force constants (14 atoms): 2 s on 4 vCPUs (Intel Xeon).", "phonopy, phonon dispersion from given force constants (14 atoms): 3 s on 4 vCPUs (Intel Xeon).", "Together these used 19 vCPU-hours."]}}